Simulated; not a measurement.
{"formula": "Y2NiPt3Al4", "space_group": "P-4m2", "property": "orbital make-up of the electronic states", "method": {"name": "r²SCAN, with Löwdin's projections of the states", "program": "our DFT code", "known_error": "In our tests on 61 crystals, our DFT code and VASP agreed within 0.05 eV on a centre and 1 point on a share nine times in ten, but another choice of orbitals often changes a share by 10 to 60% of itself, and typically moves a centre by 0.1 eV, or by 0.3 for an early metal's d and 0.7 for a metal's p."}, "notes": ["Our DFT code projects the states on free atoms' orbitals, made orthogonal by Löwdin's method, and our own script averages over energy, so counts and shares are approximate.", "A shell's centre is the mean energy of the middle 80% of its filled states, over all its element's atoms, and its marks are the means around their 10% and 90% points. Its count includes its share of the bonds, so a formally empty shell has one too.", "Energies are from the Fermi level, and states are counted down to −12 eV, or −17 for Y 4d and Al 3p. A shell may have gaps between its marks, so its centre is a mean and needn't be a level. Weight in a distant band can pull a mark far out, and the centre too.", "Densities of states are of both spins, and are converged to about 5%, except beside narrow peaks and in dips. Those at the Fermi level are averaged over about 0.1 eV, so beside a steep edge they take in its tail.", "The rest of the states lies in shells that aren't named, such as most elements' outer s, or in no orbital, as between the atoms. Most metals' empty p shells aren't projected on, so their neighbours' counts and shares take in part of that weight.", "The d shell of Y is wide enough to take in part of the neighbours' states, so its weight in the filled states and at the Fermi level can be too high.", "These states are calculated without spin–orbit coupling, which would split Pt 5d."], "caution": "The crystal's structure or ground state is in some doubt; see the notes after the results.", "values": {"filled_shells": {"Y 4d": {"electrons_per_atom": 1.9, "centre_eV": -2.63, "lower_mark_eV": -6.3, "upper_mark_eV": -0.2}, "Ni 3d": {"electrons_per_atom": 8.9, "centre_eV": -2.05, "lower_mark_eV": -3.3, "upper_mark_eV": -1.2}, "Pt 5d": {"electrons_per_atom": 9.0, "centre_eV": -4.09, "lower_mark_eV": -5.4, "upper_mark_eV": -2.5}, "Al 3p": {"electrons_per_atom": 2.3, "centre_eV": -3.4, "lower_mark_eV": -6.9, "upper_mark_eV": -0.4}}, "states_at_the_fermi_level_per_eV_per_atom": 0.64, "mean_states_per_eV_per_atom_in_ranges_from_the_fermi_level": {"−1.5 to 0 eV": 0.49, "−0.3 to 0 eV": 0.59, "0 to 0.3 eV": 0.62, "0 to 1.5 eV": 0.46}, "shares_at_the_fermi_level_percent": {"Al 3p": 38, "Y 4d": 30, "Pt 5d": 13, "Ni 3d": 8, "the rest": 11}, "states_at_the_fermi_level_per_eV_per_atom_of_its_element": {"Y 4d": 0.96, "Ni 3d": 0.48, "Pt 5d": 0.28, "Al 3p": 0.61}}, "structure": {"cell": {"a": 4.123, "c": 10.492}, "sites": [["Y", "2g", 0, 0.5, 0.2454], ["Ni", "1a", 0, 0, 0], ["Pt", "1b", 0.5, 0.5, 0], ["Pt", "2g", 0, 0.5, 0.6395], ["Al", "1c", 0.5, 0.5, 0.5], ["Al", "1d", 0, 0, 0.5], ["Al", "2g", 0, 0.5, 0.8754]], "relaxed_in": "r²SCAN", "starting_structure": "a calculated one from the Alexandria database"}, "ground_state": {"method": "r²SCAN", "program": "our DFT code", "energy_above_hull_meV_per_atom": 47, "magnetic_order": "antiferromagnetic", "kind_of_order_is_decided_in_this_method": false}, "notes_on_the_results": {"notes": ["Within 1.5 eV of the Fermi level the density of states, per eV and atom and averaged over about 0.1 eV, is highest (0.65) at +0.05 eV. Within 1.5 eV of the Fermi level it is lowest (0.31) at +1.25 eV.", "The remaining notes are on the crystal's structure and ground state.", "The magnetic order is undecided, since the lowest states are too close to rank with confidence. DFT often gives a metal weak moments that the real one lacks, so this one's may not be real."]}, "run_times": {"this_property": ["Our DFT code, r²SCAN single point with density of states, 2 runs (20 atoms, 243 k-points, 1,024-point k-mesh for the density of states, spin-polarised): 1.9 to 2.1 min each on 16 vCPUs (AMD EPYC)."]}}